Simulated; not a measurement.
{"formula": "Rb3Pb2PaS6", "space_group": "C2/m", "property": "electric field gradients and quadrupole couplings", "method": {"name": "r²SCAN+rVV10", "program": "dft", "known_error": "In our tests on 74 crystals, 83 quadrupole couplings of various elements lay typically 10% from the measured ones, and within 25% four times in five, though small ones can be far off."}, "notes": ["The gradients are for atoms at rest. Vzz is the tensor's principal value of largest size. A coupling is the size of eQVzz/h, for the isotope's tabulated quadrupole moment Q (Stone, IAEA, INDC(NDS)-0833, 2021). A site's number counts its element's sites in the structure's order. The gradients are calculated with harder PAW data than usual, which can change the gradients at elements other than Pa by about a tenth.", "Spin–orbit coupling is left out, which can move the gradients at and beside Pb and Pa. In our tests it moved some heavy elements' by next to nothing, and Bi's in Bi₂Se₃ by over half.", "The remaining notes are on the crystal's structure and ground state.", "Few compounds of Pa have been made, so a missing competing phase is likelier than usual.", "Without spin–orbit coupling, the gap in r²SCAN+rVV10 of a compound of Pb, Bi or Po can be far wider than the real one, as it is in PbTe and Bi₂Te₃.", "With spin–orbit coupling a gap in r²SCAN+rVV10 is usually too narrow, so it needn't be nearer the real one than the gap without."], "caution": "Some of these results are doubtful; see the notes after them.", "structure": {"cell": {"a": 7.348, "b": 12.677, "c": 7.87, "beta": 107.94}, "sites": [["Rb", "2a", 0, 0, 0], ["Rb", "4g", 0, 0.3226, 0], ["Pb", "4h", 0, 0.1653, 0.5], ["Pa", "2d", 0, 0.5, 0.5], ["S", "4i", 0.2673, 0, 0.703], ["S", "8j", 0.2171, 0.3487, 0.6987]], "relaxed_in": "r²SCAN+rVV10", "starting_structure": "a calculated one from the Alexandria database"}, "values": {"sites": {"Rb1": {"Vzz_1e21_V_per_m2": -6.37, "asymmetry": 0.1, "isotope": "87Rb", "quadrupole_coupling_size_MHz": 20.5, "highest_NQR_line_MHz": 10.3}, "Rb2": {"Vzz_1e21_V_per_m2": -5.13, "asymmetry": 0.1, "isotope": "87Rb", "quadrupole_coupling_size_MHz": 16.5, "highest_NQR_line_MHz": 8.28}, "Pb": {"Vzz_1e21_V_per_m2": 0.91, "asymmetry": 0.92}, "Pa": {"Vzz_1e21_V_per_m2": 10.3, "asymmetry": 0.12, "Vzz_axis": "at 55° to its shortest bond (to S)"}, "S1": {"Vzz_1e21_V_per_m2": -2.99, "asymmetry": 0.2, "isotope": "33S", "quadrupole_coupling_size_MHz": 5.02, "highest_NQR_line_MHz": 2.53}, "S2": {"Vzz_1e21_V_per_m2": -2.9, "asymmetry": 0.03, "isotope": "33S", "quadrupole_coupling_size_MHz": 4.87, "highest_NQR_line_MHz": 2.44}}}, "ground_state": {"method": "r²SCAN+rVV10", "program": "dft", "energy_above_hull_meV_per_atom": 0, "magnetic_order": "none"}, "notes_on_the_results": {"notes": ["Where the asymmetry is near 1, Vzz's sign and axis say little."]}, "run_times": {"this_property": ["r²SCAN+rVV10 single point with electric field gradients (12 atoms, 5×5×5 k-mesh, 800 eV cutoff): 46 s on 16 vCPUs (Intel Xeon)."]}}